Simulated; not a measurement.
{"formula": "CaPt2Si3", "space_group": "C2/m", "property": "electric field gradients and quadrupole couplings", "method": {"name": "r²SCAN", "program": "dft", "known_error": "These runs use's own PAW data, which differ from the ground state's."}, "notes": ["The gradients are for atoms at rest. Vzz is the tensor's principal value of largest size. A coupling is the size of eQVzz/h, for the isotope's tabulated quadrupole moment Q (Stone, IAEA, INDC(NDS)-0833, 2021). A site's number counts its element's sites in the structure's order.", "Spin–orbit coupling is left out, which can move the gradients at and beside Pt. In our tests it moved some heavy elements' by next to nothing, and Bi's in Bi₂Se₃ by over half."], "caution": "Some of these results are doubtful; see the notes after them.", "structure": {"cell": {"a": 16.031, "b": 4.043, "c": 9.677, "beta": 105.35}, "sites": [["Ca", "2a", 0, 0, 0], ["Ca", "4i", 0.1547, 0, 0.7071], ["Pt", "4i", 0.2008, 0, 0.1087], ["Pt", "4i", 0.3515, 0, 0.5582], ["Pt", "4i", 0.4893, 0, 0.236], ["Si", "2d", 0, 0.5, 0.5], ["Si", "4i", 0.0424, 0, 0.3768], ["Si", "4i", 0.2206, 0, 0.37], ["Si", "4i", 0.349, 0, 0.0616], ["Si", "4i", 0.3671, 0, 0.8186]], "relaxed_in": "r²SCAN", "starting_structure": "a calculated one from the Alexandria database"}, "values": {"sites": {"Ca1": {"Vzz_1e21_V_per_m2": 0.65, "asymmetry": 0.08, "isotope": "43Ca", "quadrupole_coupling_size_MHz": 0.646, "highest_NQR_line_MHz": 0.138}, "Ca2": {"Vzz_1e21_V_per_m2": 0.88, "asymmetry": 0.54, "isotope": "43Ca", "quadrupole_coupling_size_MHz": 0.873, "highest_NQR_line_MHz": 0.181}, "Pt1": {"Vzz_1e21_V_per_m2": 13.7, "asymmetry": 0.99}, "Pt2": {"Vzz_1e21_V_per_m2": -12.8, "asymmetry": 0.45, "Vzz_axis": "at 25° to its shortest bond (to Si)"}, "Pt3": {"Vzz_1e21_V_per_m2": 13.4, "asymmetry": 0.73, "Vzz_axis": "along b"}, "Si1": {"Vzz_1e21_V_per_m2": -2.41, "asymmetry": 0.39}, "Si2": {"Vzz_1e21_V_per_m2": 3.4, "asymmetry": 0.13}, "Si3": {"Vzz_1e21_V_per_m2": -1.98, "asymmetry": 0.8}, "Si4": {"Vzz_1e21_V_per_m2": -1.9, "asymmetry": 0.56}, "Si5": {"Vzz_1e21_V_per_m2": -2.16, "asymmetry": 0.01}}}, "ground_state": {"method": "r²SCAN", "program": "dft", "energy_above_hull_meV_per_atom": 100, "magnetic_order": "none"}, "notes_on_the_results": {"notes": ["By Löwdin's projections in the DFT code, Pt1's d orbitals hold 8.95 electrons, and dxy + dx²−y² − (dxz + dyz)/2 − dz² is +0.09, with z along the axis of Vzz; Pt2's d orbitals hold 8.92 electrons, and dxy + dx²−y² − (dxz + dyz)/2 − dz² is −0.02, with z along the axis of Vzz; Pt3's d orbitals hold 8.96 electrons, and dxy + dx²−y² − (dxz + dyz)/2 − dz² is −0.01, with z along the axis of Vzz. These counts move charge from anions to cations, so they compare only between sites with like neighbours, and to about 0.03 electron. A positive imbalance makes Vzz more positive, but uneven p orbitals, which aren't counted, often outweigh it.", "The gradient at Pt1, Pt2 and Pt3 is what is left of large parts that cancel.", "At Ca1, Ca2, Si1, Si2, Si3, Si4 and Si5, a coarser mesh of k-points may change the gradient by up to a quarter, or by 0.04 × 10²¹ V/m² where it is small.", "We haven't compared a gradient at Pt1, Pt2 and Pt3 with measurement, so the known error doesn't cover it.", "Where the asymmetry is near 1, Vzz's sign and axis say little."]}, "run_times": {"this_property": ["r²SCAN single point with electric field gradients (18 atoms, 768 k-points): 95 s on 16 vCPUs (Intel Xeon).", "r²SCAN single point with electric field gradients on a coarser k-mesh as a check (18 atoms, 288 k-points): 1.8 min on 4 vCPUs (Intel Xeon).", "r²SCAN single point (18 atoms, 288 k-points): 24 s on 16 vCPUs (Intel Xeon).", "Together these used 39 vCPU-minutes."]}}